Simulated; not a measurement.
{"formula": "BaAu2GaGe", "space_group": "P4/nmm", "property": "plasma frequency and Fermi velocity", "method": {"name": "r²SCAN", "program": "The DFT code and BoltzTraP2 26.3.1", "known_error": "In our tests on 28 metals, its plasma frequencies missed the measured ones by 13% in the median and were mostly too high, most of all in the magnets Fe and FeSn, at 1.7 and 2.6 times the measured."}, "notes": ["BoltzTraP2 interpolated the bands from 594 irreducible k-points. The sums over the Fermi surface are at 300 K, without spin–orbit coupling. The plasma frequency is Drude's, unscreened. All electrons are taken to have one mean free path λ, which isn't calculated. Correlations that make electrons heavier are left out."], "structure": {"origin_choice": 2, "cell": {"a": 4.611, "c": 10.672}, "sites": [["Ba", "2c", 0.25, 0.25, 0.2471], ["Au", "2a", 0.75, 0.25, 0], ["Au", "2c", 0.25, 0.25, 0.6223], ["Ga", "2b", 0.75, 0.25, 0.5], ["Ge", "2c", 0.25, 0.25, 0.8719]], "relaxed_in": "r²SCAN", "starting_structure": "a calculated one from the Open Quantum Materials Database"}, "values": {"plasma_frequency_eV": 4.56, "rms_fermi_velocity_1e5_m_per_s": 6.34, "resistivity_times_mean_free_path_1e-16_ohm_m2": 16.0, "lowest_plasma_frequency_eV": 3.89, "highest_plasma_frequency_eV": 4.86, "resistivity_times_mean_free_path_along_best_axis_1e-16_ohm_m2": 13.5, "resistivity_times_mean_free_path_along_worst_axis_1e-16_ohm_m2": 25.8}, "ground_state": {"method": "r²SCAN", "program": "dft", "energy_above_hull_meV_per_atom": 8, "magnetic_order": "none"}, "notes_on_the_results": {"notes": ["The plasma frequency is 4.86 eV in the ab plane and 3.89 along c, with a root mean square of 4.56. On their own k-mesh, these sums have 0.45 states per eV and atom at the Fermi level.", "The resistivity times λ is 13.5 × 10⁻¹⁶ Ω m² in the ab plane and 25.8 along c, with a harmonic mean of 16.0."]}, "run_times": {"this_property": ["r²SCAN single point with band energies (10 atoms, 196 k-points, bands at 40 k-points): 24 s on 4 vCPUs (AMD EPYC).", "r²SCAN single point with band energies, 6 runs (10 atoms, 196 k-points): from 9 s (bands at 228 k-points) to 34 s (bands at 320 k-points) on 16 vCPUs (AMD EPYC), summing to 2.1 min.", "BoltzTraP2, band interpolation and Boltzmann transport, 4 runs (10 atoms): from 6 s (6 bands, 40 irreducible k-points) to 9 s (7 bands, 594 irreducible k-points) on 4 vCPUs (Intel Xeon), summing to 31 s.", "Together these used 37 vCPU-minutes."]}}